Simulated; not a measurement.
{"formula": "BaRh(BO3)2", "space_group": "R-3", "property": "electric field gradients and quadrupole couplings", "method": {"name": "r²SCAN", "program": "dft", "known_error": "In our tests on 74 crystals, none a known magnet or with a U, 83 quadrupole couplings lay typically 10% from the measured ones, but small ones can be far off, and in four salts with nearly degenerate d orbitals Fe's Mössbauer splittings were mostly 1.6 to 3 times too large."}, "notes": ["The gradients are for atoms at rest. Vzz is the tensor's principal value of largest size. A coupling is the size of eQVzz/h, for the isotope's tabulated quadrupole moment Q (Stone, IAEA, INDC(NDS)-0833, 2021).", "The remaining notes are on the crystal's structure and ground state.", "r²SCAN can choose the wrong magnetic order, or give one to a crystal that really has none."], "caution": "The crystal's structure or ground state is in some doubt; see the notes after the results.", "structure": {"cell": {"a": 4.943, "c": 17.58}, "sites": [["Ba", "3a", 0, 0, 0], ["Rh", "3b", 0, 0, 0.5], ["B", "6c", 0, 0, 0.2264], ["O", "18f", 0.0306, 0.4253, 0.899]], "relaxed_in": "r²SCAN", "starting_structure": "a calculated one from the Alexandria database"}, "values": {"sites": {"Ba": {"Vzz_1e21_V_per_m2": -12.2, "asymmetry": 0.27, "isotope": "137Ba", "quadrupole_coupling_size_MHz": 69.4, "highest_NQR_line_MHz": 35.1}, "Rh": {"Vzz_1e21_V_per_m2": -18.7, "asymmetry": 0.29}, "B": {"Vzz_1e21_V_per_m2": 2.71, "asymmetry": 0.14, "Vzz_axis": "along c", "isotope": "11B", "quadrupole_coupling_size_MHz": 2.66, "highest_NQR_line_MHz": 1.33}, "O": {"Vzz_1e21_V_per_m2": 9.38, "asymmetry": 0.79, "isotope": "17O", "quadrupole_coupling_size_MHz": 5.81, "highest_NQR_line_MHz": 1.59}}}, "ground_state": {"method": "r²SCAN", "program": "dft", "energy_above_hull_meV_per_atom": 94, "magnetic_order": "antiferromagnetic"}, "notes_on_the_results": {"notes": ["By Löwdin's projections, B's p orbital along the axis of Vzz holds 0.53 electrons, and the two across it 0.64 each on average. These counts move charge from anions to cations, so they compare only between sites with like neighbours, and to about 0.03 electron. In our tests an imbalance of under 0.2 electron followed the gradient poorly.", "The gradients are those of the magnetic state, whose order, uneven filling of the orbitals or slight distortion can give a site a gradient or an asymmetry that the structure's symmetry forbids. Where it makes a site's atoms differ, the largest is given. Vzz runs from +7.98 to +9.38 at O. An NQR line leaves out the hyperfine field of that order, which would split it.", "The remaining notes are on the crystal's structure and ground state.", "A distortion to a lower symmetry strains the crystal by up to 2.3% and shifts atoms by up to 0.07 Å, which is averaged out in the structure that is given.", "Without a U, the gap in r²SCAN of a compound with moments on an open d shell can be several times too narrow.", "The ground state leaves out spin–orbit coupling, which is strong on Rh, and can change or remove the moments, and with them the order and any gap."]}, "run_times": {"this_property": ["r²SCAN single point with electric field gradients (20 atoms, 400 k-points, spin-polarised): 56 s on 16 vCPUs (AMD EPYC).", "r²SCAN single point (20 atoms, 400 k-points, spin-polarised): 45 s on 16 vCPUs (AMD EPYC).", "Together these used 27 vCPU-minutes."]}}